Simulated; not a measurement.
{"formula": "Y2RuSn2", "space_group": "C2/m", "property": "plasma frequency and Fermi velocity", "method": {"name": "r²SCAN", "program": "The DFT code and BoltzTraP2 26.3.1", "known_error": "In our tests on 28 metals, its plasma frequencies missed the measured ones by 13% in the median and were mostly too high, most of all in the magnets Fe and FeSn, at 1.7 and 2.6 times the measured."}, "notes": ["BoltzTraP2 interpolated the bands from 707 irreducible k-points. The sums over the Fermi surface are at 300 K, without spin–orbit coupling. The plasma frequency is Drude's, unscreened. All electrons are taken to have one mean free path λ, which isn't calculated. Correlations that make electrons heavier are left out."], "caution": "The crystal's structure or ground state is in some doubt; see the notes after the results.", "values": {"plasma_frequency_eV": 2.73, "rms_fermi_velocity_1e5_m_per_s": 3.99, "resistivity_times_mean_free_path_1e-16_ohm_m2": 29.3, "lowest_plasma_frequency_eV": 1.66, "highest_plasma_frequency_eV": 3.9, "resistivity_times_mean_free_path_along_best_axis_1e-16_ohm_m2": 15.9, "resistivity_times_mean_free_path_along_worst_axis_1e-16_ohm_m2": 61.7}, "structure": {"cell": {"a": 10.999, "b": 4.438, "c": 10.976, "beta": 115.44}, "sites": [["Y", "4i", 0.0007, 0, 0.1691], ["Y", "4i", 0.1861, 0, 0.6268], ["Ru", "4i", 0.2804, 0, 0.1694], ["Sn", "4i", 0.3424, 0, 0.9475], ["Sn", "4i", 0.4716, 0, 0.6175]], "relaxed_in": "r²SCAN", "starting_structure": "a calculated one from the Alexandria database"}, "ground_state": {"method": "r²SCAN", "program": "dft", "energy_above_hull_meV_per_atom": 15, "magnetic_order": "none"}, "notes_on_the_results": {"notes": ["The plasma frequency is 3.90 eV along b, 2.09 along a and 1.66 normal to the ab plane, with a root mean square of 2.73. On their own k-mesh, these sums have 0.43 states per eV and atom at the Fermi level.", "The resistivity times λ is 15.9 × 10⁻¹⁶ Ω m² along b, 42.9 at 6° from a and 61.7 at 6° from the normal to the ab plane, with a harmonic mean of 29.3.", "The remaining notes are on the crystal's structure and ground state.", "Learned potentials relaxed some other structures of this formula and put them higher, and DFT didn't calculate them, so one may still be lower."]}, "run_times": {"this_property": ["r²SCAN single point with band energies, 5 runs (10 atoms, 240 k-points): from 15 s (bands at 112 k-points) to 33 s (bands at 707 k-points) on 16 vCPUs (AMD EPYC), summing to 2.1 min.", "BoltzTraP2, band interpolation and Boltzmann transport, 3 runs (10 atoms, 7 bands): from 2 s (112 irreducible k-points) to 4 s (707 irreducible k-points) on 4 vCPUs (Intel Xeon), summing to 8 s.", "Together these used 35 vCPU-minutes."]}}